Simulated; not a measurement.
{"series": "Os adatoms on metals' bcc (100) faces", "what_changes": "the substrate's metal", "about": "These values are gathered from the members' own records, and the series may have further members that aren't given here. A pair of members is compared in the methods that have both. The methods disagree on it if two put it in opposite orders, each by more than any stated margin, and it's otherwise too close to tell if one is within that margin. Signs are counted likewise. A percentage is null where the mean size is within the margin. Agreement between methods doesn't show that they're right.", "quantities": [{"quantity": "barrier for hopping, in the easiest direction, in eV", "methods_and_checks": ["Plane-wave PAW in the DFT code. Sites and paths were searched on a learned potential that was corrected to each member's first method, and were converged in every semilocal one, while any hybrid's values are single points. A barrier for hopping is the highest saddle on the lowest route that was found from the adatom's lowest site to a copy of it, less that site's energy. On flat faces, mostly of metals, r²SCAN+rVV10's barriers have a median error of 26% against 87 measurements, which misses our mark of 20%."], "members": [{"member": "Fe(100)", "RPBE": 0.997, "r²SCAN+rVV10": 1.385}, {"member": "Nb(100)", "note": "Its own record lists a doubt.", "r²SCAN+rVV10": 1.53, "PBEsol": 1.541, "RPBE": 1.588}, {"member": "Mo(100)", "note": "Its own record lists a doubt, and the adatom is only metastable on the surface. A rearranged structure has an adsorption energy of -9.34 eV in PBEsol.", "PBEsol": 1.197, "r²SCAN+rVV10": 1.26, "RPBE": 1.261}, {"member": "Ta(100)", "note": "Its own record lists a doubt.", "r²SCAN+rVV10": 2.011, "PBEsol": 2.001, "RPBE": 2.021}, {"member": "W(100)", "note": "Its own record lists a doubt.", "r²SCAN+rVV10": 1.904, "PBEsol": 2.014, "RPBE": 1.672}], "agreement": {"margin": 0.02, "r²SCAN+rVV10 against RPBE": {"on_each_member's_sign": {"agree": 5, "disagree": 0}, "on_each_pair's_order": {"agree": 9, "disagree": 1}, "mean_difference": 0.11, "mean_absolute_difference_as_percent_of_the_mean_size": 9.1, "mean_absolute_difference_in_changes_between_members_as_percent_of_their_mean_size": 46.1}, "PBEsol against RPBE": {"on_each_member's_sign": {"agree": 4, "disagree": 0}, "on_each_pair's_order": {"agree": 5, "disagree": 0, "too_close_to_tell": 1}, "mean_difference": 0.0527, "mean_absolute_difference_as_percent_of_the_mean_size": 7.2, "mean_absolute_difference_in_changes_between_members_as_percent_of_their_mean_size": 52.7}}}, {"quantity": "barrier for exchange with a surface atom, in eV", "methods_and_checks": ["Plane-wave PAW in the DFT code. Sites and paths were searched on a learned potential that was corrected to each member's first method, and were converged in every semilocal one, while any hybrid's values are single points. In an exchange the adatom takes a surface atom's place, and that atom becomes the adatom. On flat faces, mostly of metals, r²SCAN+rVV10's barriers have a median error of 26% against 87 measurements, which misses our mark of 20%."], "members": [{"member": "Fe(100)", "RPBE": 0.816, "r²SCAN+rVV10": 0.898}, {"member": "Nb(100)", "note": "Its own record lists a doubt.", "r²SCAN+rVV10": 1.689, "PBEsol": 1.642, "RPBE": 1.723}, {"member": "Mo(100)", "note": "Its own record lists a doubt, and the adatom is only metastable on the surface. A rearranged structure has an adsorption energy of -9.34 eV in PBEsol.", "PBEsol": 1.074, "r²SCAN+rVV10": 1.123, "RPBE": 1.119}, {"member": "Ta(100)", "note": "Its own record lists a doubt.", "r²SCAN+rVV10": 2.212, "PBEsol": 2.141, "RPBE": 2.155}, {"member": "W(100)", "note": "Its own record lists a doubt.", "r²SCAN+rVV10": 1.813, "PBEsol": 1.68, "RPBE": 1.701}], "agreement": {"margin": 0.02, "r²SCAN+rVV10 against RPBE": {"on_each_member's_sign": {"agree": 5, "disagree": 0}, "on_each_pair's_order": {"agree": 9, "disagree": 1}, "mean_difference": 0.0442, "mean_absolute_difference_as_percent_of_the_mean_size": 3.8, "mean_absolute_difference_in_changes_between_members_as_percent_of_their_mean_size": 11.3}, "PBEsol against RPBE": {"on_each_member's_sign": {"agree": 4, "disagree": 0}, "on_each_pair's_order": {"agree": 5, "disagree": 1}, "mean_difference": -0.0403, "mean_absolute_difference_as_percent_of_the_mean_size": 2.4, "mean_absolute_difference_in_changes_between_members_as_percent_of_their_mean_size": 7.2}}}, {"quantity": "adsorption energy, in eV", "methods_and_checks": ["Plane-wave PAW in the DFT code. Sites and paths were searched on a learned potential that was corrected to each member's first method, and were converged in every semilocal one, while any hybrid's values are single points. An adsorption energy is from the clean slab and the free atom, and is negative where the atom binds. Against 26 measured adsorption energies of metal atoms, nearly all on metals, r²SCAN+rVV10's median error is 26% (0.53 eV; always guessing the measured median gives 15%), and it binds too strongly in 21. That misses our mark of 10%."], "members": [{"member": "Fe(100)", "RPBE": -5.888, "r²SCAN+rVV10": -6.56}, {"member": "Nb(100)", "note": "Its own record lists a doubt.", "r²SCAN+rVV10": -8.859, "PBEsol": -9.718, "RPBE": -8.11}, {"member": "Mo(100)", "note": "Its own record lists a doubt, and the adatom is only metastable on the surface. A rearranged structure has an adsorption energy of -9.34 eV in PBEsol.", "PBEsol": -8.868, "r²SCAN+rVV10": -7.822, "RPBE": -7.179}, {"member": "Ta(100)", "note": "Its own record lists a doubt.", "r²SCAN+rVV10": -9.15, "PBEsol": -9.956, "RPBE": -8.352}, {"member": "W(100)", "note": "Its own record lists a doubt.", "r²SCAN+rVV10": -8.397, "PBEsol": -9.305, "RPBE": -7.605}], "agreement": {"margin": 0.02, "all methods": {"on_each_member's_sign": {"agree": 5, "disagree": 0}, "on_each_pair's_order": {"agree": 10, "disagree": 0}}, "r²SCAN+rVV10 against RPBE": {"on_each_member's_sign": {"agree": 5, "disagree": 0}, "on_each_pair's_order": {"agree": 10, "disagree": 0}, "mean_difference": -0.731, "mean_absolute_difference_as_percent_of_the_mean_size": 9.8, "mean_absolute_difference_in_changes_between_members_as_percent_of_their_mean_size": 7.3}, "PBEsol against RPBE": {"on_each_member's_sign": {"agree": 4, "disagree": 0}, "on_each_pair's_order": {"agree": 6, "disagree": 0}, "mean_difference": -1.65, "mean_absolute_difference_as_percent_of_the_mean_size": 21.1, "mean_absolute_difference_in_changes_between_members_as_percent_of_their_mean_size": 9.2}}}]}